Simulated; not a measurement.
{"formula": "NaPdIO6", "space_group": "P312", "property": "Bader charges", "method": {"name": "r²SCAN, with Bader's analysis of the density", "program": "our DFT code", "known_error": "In our tests on over 100 crystals, our DFT code's and VASP's mean charges of an element differed by 0.01 e in the median, and by about 0.3 e at most, in perchlorates, where our DFT code's match a calculation with all the electrons."}, "notes": ["A Bader charge is not an oxidation state: in a salt it's usually smaller, and in an alloy it also counts how the atoms share the space.", "Our own script averages the atoms' charges, and gives any maximum of the density on a bond between two like atoms of a non-metal or metalloid to those atoms.", "The values leave out spin–orbit coupling.", "The remaining notes are on the crystal's structure and ground state.", "In our tests on compounds of Rh, Ir, Pd, Pt or Au with oxygen or a halogen, the gap in r²SCAN was typically 30 to 50% narrower than HSE06's, which may itself be too wide."], "values": {"mean_charges_e": {"Na": 0.91, "Pd": 1.53, "I": 3.54, "O": -1.0}, "mean_basin_volumes_Å3": {"Na": 8.6, "Pd": 11.1, "I": 8.8, "O": 14.7}}, "structure": {"cell": {"a": 5.129, "c": 5.129}, "sites": [["Na", "1a", 0, 0, 0], ["Pd", "1d", "1/3", "2/3", 0.5], ["I", "1f", "2/3", "1/3", 0.5], ["O", "6l", 0.3742, 0.0149, 0.7077]], "relaxed_in": "r²SCAN", "starting_structure": "a calculated one from the Open Quantum Materials Database"}, "ground_state": {"method": "r²SCAN", "program": "our DFT code", "energy_above_hull_meV_per_atom": 0, "magnetic_order": "none"}, "run_times": {"this_property": ["Our DFT code, r²SCAN single point with Bader charges (9 atoms, 375 k-points): 20 s on 4 vCPUs (Intel Xeon)."]}}